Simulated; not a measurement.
{"series": "Ions by the loss of NMe2 from ZrClₙ(NMe2), in the gas", "what_changes": "the number of Cl ligands, n", "about": "These values are gathered from the members' own records, and the series may have further members that aren't given here. A pair of members is compared in the methods that have both. The methods disagree on it if two put it in opposite orders, each by more than any stated margin, and it's otherwise too close to tell if one is within that margin. Signs are counted likewise. A percentage is null where the mean size is within the margin. Agreement between methods doesn't show that they're right.", "quantities": [{"quantity": "the threshold at 0 K of dissociative attachment, with the electron on what is lost, in eV", "methods_and_checks": ["A threshold is the least energy that an electron has to bring for the parts at rest, with no barrier or resonance calculated, and a negative one means that the step gives out energy. Single points in PySCF, in a triple-zeta basis with diffuse functions (quadruple zeta for CCSD(T)), on ωB97X-D3(BJ) structures, with a shared spin–orbit shift and, unless the value is vertical, zero-point energy. A member may never have been made. Each ion has the lowest form that any start reached. Other isomers weren't searched for, and may lie lower. Thresholds of attachment aren't checked against measurements."], "members": [{"member": "e⁻ + Zr(NMe2) → Zr + NMe2⁻", "note": "The methods disagree on the spin of Zr(NMe2): the quartet is lower in r²SCAN-D4, by up to 0.06 eV. The relaxed Zr(NMe2) is taken as the doublet in every method. One determinant may give only part of the spin–orbit lowering of the free Zr, so thresholds that produce it may be too high.", "ωB97M-V": 2.96, "PBE0-D3(BJ)": 3.11, "r²SCAN-D4": 3.01, "B2GP-PLYP-D3(BJ)": 3.08, "CCSD(T)": 3.12}, {"member": "e⁻ + ZrCl(NMe2) → ZrCl + NMe2⁻", "note": "The methods disagree on the spin of ZrCl(NMe2): the singlet is lower in ωB97M-V, by up to 0.02 eV. The relaxed ZrCl(NMe2) is taken as the triplet in every method. The doublet of ZrCl lies too close to its quartet to be sure of its spin.", "ωB97M-V": 3.49, "PBE0-D3(BJ)": 3.51, "r²SCAN-D4": 3.43, "B2GP-PLYP-D3(BJ)": 3.72, "CCSD(T)": 3.71}, {"member": "e⁻ + ZrCl2(NMe2) → ZrCl2 + NMe2⁻", "ωB97M-V": 3.63, "PBE0-D3(BJ)": 3.62, "r²SCAN-D4": 3.56, "B2GP-PLYP-D3(BJ)": 3.77, "CCSD(T)": 3.76}, {"member": "e⁻ + ZrCl3(NMe2) → ZrCl3 + NMe2⁻", "ωB97M-V": 3.35, "PBE0-D3(BJ)": 3.37, "r²SCAN-D4": 3.29, "B2GP-PLYP-D3(BJ)": 3.54, "CCSD(T)": 3.48}], "agreement": {"margin": 0.05, "all methods": {"on_each_member's_sign": {"agree": 4, "disagree": 0}, "on_each_pair's_order": {"agree": 5, "disagree": 0, "too_close_to_tell": 1}}, "PBE0-D3(BJ) against ωB97M-V": {"on_each_member's_sign": {"agree": 4, "disagree": 0}, "on_each_pair's_order": {"agree": 6, "disagree": 0}, "mean_difference": 0.045, "mean_absolute_difference_as_percent_of_the_mean_size": 1.5, "mean_absolute_difference_in_changes_between_members_as_percent_of_their_mean_size": 22.3}, "r²SCAN-D4 against ωB97M-V": {"on_each_member's_sign": {"agree": 4, "disagree": 0}, "on_each_pair's_order": {"agree": 6, "disagree": 0}, "mean_difference": -0.035, "mean_absolute_difference_as_percent_of_the_mean_size": 1.8, "mean_absolute_difference_in_changes_between_members_as_percent_of_their_mean_size": 16.7}, "B2GP-PLYP-D3(BJ) against ωB97M-V": {"on_each_member's_sign": {"agree": 4, "disagree": 0}, "on_each_pair's_order": {"agree": 5, "disagree": 0, "too_close_to_tell": 1}, "mean_difference": 0.17, "mean_absolute_difference_as_percent_of_the_mean_size": 5.1, "mean_absolute_difference_in_changes_between_members_as_percent_of_their_mean_size": 17.7}, "CCSD(T) against ωB97M-V": {"on_each_member's_sign": {"agree": 4, "disagree": 0}, "on_each_pair's_order": {"agree": 5, "disagree": 0, "too_close_to_tell": 1}, "mean_difference": 0.16, "mean_absolute_difference_as_percent_of_the_mean_size": 4.8, "mean_absolute_difference_in_changes_between_members_as_percent_of_their_mean_size": 14.0}}}, {"quantity": "the threshold at 0 K of dissociative ionisation, in eV", "methods_and_checks": ["A threshold is the least energy that an electron has to bring for the parts at rest, with no barrier or resonance calculated, and a negative one means that the step gives out energy. Single points in PySCF, in a triple-zeta basis with diffuse functions (quadruple zeta for CCSD(T)), on ωB97X-D3(BJ) structures, with a shared spin–orbit shift and, unless the value is vertical, zero-point energy. A member may never have been made. Each ion has the lowest form that any start reached. Other isomers weren't searched for, and may lie lower. The check that follows covers only the members that are marked as within it. On 16 measured thresholds of dissociative ionisation (of halomethanes, three hydrides and three carbonyls), ωB97M-V is off by a mean of 0.25 eV (2.1%), which passes the limit of 3% that was set beforehand, as do its trends."], "members": [{"member": "e⁻ + Zr(NMe2) → Zr⁺ + NMe2 + 2 e⁻", "note": "The methods disagree on the spin of Zr(NMe2): the quartet is lower in r²SCAN-D4, by up to 0.06 eV. The relaxed Zr(NMe2) is taken as the doublet in every method. One determinant may give only part of the spin–orbit lowering of the free Zr⁺, so thresholds that produce it may be too high.", "ωB97M-V": 9.98, "PBE0-D3(BJ)": 9.83, "r²SCAN-D4": 9.77, "B2GP-PLYP-D3(BJ)": 10.06, "CCSD(T)": 10.25}, {"member": "e⁻ + ZrCl(NMe2) → ZrCl⁺ + NMe2 + 2 e⁻", "note": "The methods disagree on the spin of ZrCl(NMe2): the singlet is lower in ωB97M-V, by up to 0.02 eV. The relaxed ZrCl(NMe2) is taken as the triplet in every method.", "ωB97M-V": 10.48, "PBE0-D3(BJ)": 10.53, "r²SCAN-D4": 10.5, "B2GP-PLYP-D3(BJ)": 10.64, "CCSD(T)": 10.7}, {"member": "e⁻ + ZrCl2(NMe2) → ZrCl2⁺ + NMe2 + 2 e⁻", "ωB97M-V": 11.29, "PBE0-D3(BJ)": 11.24, "r²SCAN-D4": 11.16, "B2GP-PLYP-D3(BJ)": 11.47, "CCSD(T)": 11.52}, {"member": "e⁻ + ZrCl3(NMe2) → ZrCl3⁺ + NMe2 + 2 e⁻", "ωB97M-V": 11.71, "PBE0-D3(BJ)": 11.58, "r²SCAN-D4": 11.46, "B2GP-PLYP-D3(BJ)": 11.83, "CCSD(T)": 11.87}], "agreement": {"margin": 0.05, "all methods": {"on_each_member's_sign": {"agree": 4, "disagree": 0}, "on_each_pair's_order": {"agree": 6, "disagree": 0}}, "PBE0-D3(BJ) against ωB97M-V": {"on_each_member's_sign": {"agree": 4, "disagree": 0}, "on_each_pair's_order": {"agree": 6, "disagree": 0}, "mean_difference": -0.07, "mean_absolute_difference_as_percent_of_the_mean_size": 0.9, "mean_absolute_difference_in_changes_between_members_as_percent_of_their_mean_size": 11.3}, "r²SCAN-D4 against ωB97M-V": {"on_each_member's_sign": {"agree": 4, "disagree": 0}, "on_each_pair's_order": {"agree": 6, "disagree": 0}, "mean_difference": -0.143, "mean_absolute_difference_as_percent_of_the_mean_size": 1.4, "mean_absolute_difference_in_changes_between_members_as_percent_of_their_mean_size": 14.8}, "B2GP-PLYP-D3(BJ) against ωB97M-V": {"on_each_member's_sign": {"agree": 4, "disagree": 0}, "on_each_pair's_order": {"agree": 6, "disagree": 0}, "mean_difference": 0.135, "mean_absolute_difference_as_percent_of_the_mean_size": 1.2, "mean_absolute_difference_in_changes_between_members_as_percent_of_their_mean_size": 5.7}, "CCSD(T) against ωB97M-V": {"on_each_member's_sign": {"agree": 4, "disagree": 0}, "on_each_pair's_order": {"agree": 6, "disagree": 0}, "mean_difference": 0.22, "mean_absolute_difference_as_percent_of_the_mean_size": 2.0, "mean_absolute_difference_in_changes_between_members_as_percent_of_their_mean_size": 5.7}}}, {"quantity": "the threshold at 0 K of dissociative attachment, with the electron on what remains, in eV", "methods_and_checks": ["A threshold is the least energy that an electron has to bring for the parts at rest, with no barrier or resonance calculated, and a negative one means that the step gives out energy. Single points in PySCF, in a triple-zeta basis with diffuse functions (quadruple zeta for CCSD(T)), on ωB97X-D3(BJ) structures, with a shared spin–orbit shift and, unless the value is vertical, zero-point energy. A member may never have been made. Each ion has the lowest form that any start reached. Other isomers weren't searched for, and may lie lower. Thresholds of attachment aren't checked against measurements."], "members": [{"member": "e⁻ + Zr(NMe2) → Zr⁻ + NMe2", "note": "The methods disagree on the spin of Zr(NMe2): the quartet is lower in r²SCAN-D4, by up to 0.06 eV. The relaxed Zr(NMe2) is taken as the doublet in every method. One determinant may give only part of the spin–orbit lowering of the free Zr⁻, so thresholds that produce it may be too high.", "ωB97M-V": 3.13, "PBE0-D3(BJ)": 2.9, "r²SCAN-D4": 2.74, "B2GP-PLYP-D3(BJ)": 3.35, "CCSD(T)": 3.32}, {"member": "e⁻ + ZrCl(NMe2) → ZrCl⁻ + NMe2", "note": "The methods disagree on the spin of ZrCl(NMe2): the singlet is lower in ωB97M-V, by up to 0.02 eV. The relaxed ZrCl(NMe2) is taken as the triplet in every method. In the reference determinant of B2GP-PLYP-D3(BJ), ZrCl⁻ is a mixture of spins (⟨S²⟩ is 2.22, against 2.00 for a pure triplet), which makes B2GP-PLYP-D3(BJ) less sure.", "ωB97M-V": 2.83, "PBE0-D3(BJ)": 2.96, "r²SCAN-D4": 2.93, "B2GP-PLYP-D3(BJ)": 3.11, "CCSD(T)": 2.93}, {"member": "e⁻ + ZrCl2(NMe2) → ZrCl2⁻ + NMe2", "ωB97M-V": 2.54, "PBE0-D3(BJ)": 2.75, "r²SCAN-D4": 2.64, "B2GP-PLYP-D3(BJ)": 2.76, "CCSD(T)": 2.68}, {"member": "e⁻ + ZrCl3(NMe2) → ZrCl3⁻ + NMe2", "note": "The methods disagree on the spin of ZrCl3⁻: the triplet is lower in PBE0-D3(BJ), by up to 0.02 eV. The relaxed ZrCl3⁻ is taken as the singlet in every method. In the reference determinant of B2GP-PLYP-D3(BJ), ZrCl3⁻ is a mixture of spins (⟨S²⟩ is 0.62, against 0.00 for a pure singlet), which makes B2GP-PLYP-D3(BJ) less sure.", "ωB97M-V": 2.4, "PBE0-D3(BJ)": 2.48, "r²SCAN-D4": 2.41, "B2GP-PLYP-D3(BJ)": 2.7, "CCSD(T)": 2.53}], "agreement": {"margin": 0.05, "all methods": {"on_each_member's_sign": {"agree": 4, "disagree": 0}, "on_each_pair's_order": {"agree": 5, "disagree": 1}}, "PBE0-D3(BJ) against ωB97M-V": {"on_each_member's_sign": {"agree": 4, "disagree": 0}, "on_each_pair's_order": {"agree": 5, "disagree": 1}, "mean_difference": 0.0475, "mean_absolute_difference_as_percent_of_the_mean_size": 6.0, "mean_absolute_difference_in_changes_between_members_as_percent_of_their_mean_size": 55.2}, "r²SCAN-D4 against ωB97M-V": {"on_each_member's_sign": {"agree": 4, "disagree": 0}, "on_each_pair's_order": {"agree": 5, "disagree": 1}, "mean_difference": -0.045, "mean_absolute_difference_as_percent_of_the_mean_size": 5.5, "mean_absolute_difference_in_changes_between_members_as_percent_of_their_mean_size": 62.9}, "B2GP-PLYP-D3(BJ) against ωB97M-V": {"on_each_member's_sign": {"agree": 4, "disagree": 0}, "on_each_pair's_order": {"agree": 6, "disagree": 0}, "mean_difference": 0.255, "mean_absolute_difference_as_percent_of_the_mean_size": 9.4, "mean_absolute_difference_in_changes_between_members_as_percent_of_their_mean_size": 12.1}, "CCSD(T) against ωB97M-V": {"on_each_member's_sign": {"agree": 4, "disagree": 0}, "on_each_pair's_order": {"agree": 6, "disagree": 0}, "mean_difference": 0.14, "mean_absolute_difference_as_percent_of_the_mean_size": 5.1, "mean_absolute_difference_in_changes_between_members_as_percent_of_their_mean_size": 11.3}}}]}